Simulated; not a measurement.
{"formula": "(NH4)2MoCl6", "space_group": "C2/m", "property": "refractive index and optical absorption", "method": {"name": "r²SCAN+U+rVV10 by independent particles, moved to HSE06's gap, without excitons, local fields, phonons or spin–orbit coupling", "program": "dft", "known_error": "We have no test on magnets, and in our tests on 54 other crystals with direct gaps over 1.2 eV, it missed the refractive index measured below the gap by 3% on average."}, "notes": ["In a magnet one shift for all transitions is crude, and those within an ion's own shell, which colour many such crystals, are missing.", "The onsets share the error of HSE06's gap. In our one test on a magnet of a 4d or 5d metal HSE06's gap was about 2 eV wider than the measured one, and in 44 magnetic insulators of 3d metals it missed by 0.7 eV on average.", "The remaining notes are on the crystal's structure and ground state.", "r²SCAN+U+rVV10 can choose the wrong magnetic order, or give one to a crystal that really has none.", "With a U, an order of the d orbitals can distort a crystal far more than it really does."], "caution": "Some of these results are doubtful; see the notes after them.", "structure": {"cell": {"a": 12.286, "b": 6.831, "c": 6.82, "beta": 123.71}, "sites": [["N", "4i", 0.2473, 0, 0.7463], ["H", "4i", 0.2649, 0, 0.6151], ["H", "4i", 0.3337, 0, 0.9089], ["H", "8j", 0.1949, 0.1228, 0.7305], ["Mo", "2a", 0, 0, 0], ["Cl", "4i", 0.2384, 0, 0.2501], ["Cl", "8j", 0.0055, 0.2463, 0.7597]], "relaxed_in": "r²SCAN+U+rVV10 (U = 2.7 eV on Mo)", "starting_structure": "a calculated one, made by putting other elements into a structure from the Materials Project or the Crystallography Open Database and relaxing it with the learned potential PET-OMat"}, "values": {"refractive_index_at_long_wavelengths": 1.95, "electronic_permittivity": 3.82, "refractive_index_at_589_nm": 2.15, "refractive_index_at_589_nm_by_polarisation": {"perpendicular to the bc plane": 1.91, "along b": 2.26, "along c": 2.26}, "birefringence_at_long_wavelengths": 0.143, "birefringence_at_589_nm": 0.349, "abbe_number": null, "onset_of_direct_absorption_at_1_per_μm_eV": 2.21, "onset_above_band_gap_eV": 0.78, "onset_of_direct_absorption_at_10_per_μm_eV": 2.49, "direct_absorption_at_589_nm_per_μm": 0.39, "efficiency_of_an_ideal_solar_cell_0.5_μm_thick_by_direct_absorption_percent": 12.7}, "ground_state": {"method": "r²SCAN+U+rVV10", "program": "dft", "energy_above_hull_meV_per_atom": 0, "magnetic_order": "antiferromagnetic"}, "notes_on_the_results": {"notes": ["Every transition is moved up by 0.22 eV, which makes the least direct gap 1.44 eV, as in HSE06. That is also its band gap, to within 0.02 eV.", "The transition across r²SCAN+U+rVV10's least direct gap is forbidden or nearly so: its Kane energy 2|p|²/m is under 0.01 eV. The first transition at that point whose mean Kane energy is 1 eV or more lies 0.91 eV higher.", "Direct absorption that is under 1 per μm, but can still matter in a thick piece, begins at the least direct gap of 1.44 eV.", "Some polarisation reaches 1 per μm at 2.19 eV, and at 3.83 eV all of them do, a spread of 1.63 eV. The first polarisation lies along b and the last nearly perpendicular to the bc plane, 90° apart.", "Up to 8 eV, the mean ε₂, smoothed by 0.1 eV, has 6 peaks, of which the lowest in energy and the most prominent are 1.7 at 2.6 eV, 1.7 at 3.9 eV, 3.1 at 5.4 eV and 3.3 at 6.0 eV.", "Light of 589 nm lies above the direct gap, so the index there is the real part of a complex one, which we haven't tested and which can change fast with the wavelength. The mean index rises by 0.0692 from 656 to 486 nm, for an Abbe number of 16.7, which doesn't count, since the crystal absorbs at or near those wavelengths.", "Sunlight (AM1.5G) offers 31.5 mA/cm² above the band gap of 1.43 eV, of which a film 500 nm thick on a mirror, with no reflection at its front, absorbs 12.4. With only the radiative loss of a perfect absorber with that gap, a film's efficiency would be 12.7%.", "The remaining notes are on the crystal's structure and ground state.", "The crystal's relaxation began in space group Fm-3m with 17 atoms in the primitive cell, and didn't keep that symmetry.", "The gap in r²SCAN+U+rVV10 may be too narrow, but a U on Mo or W can also open a gap in a crystal that is really a metal."]}, "run_times": {"this_property": ["HSE06 single point with band energies, 2 runs (34 atoms, 18 k-points, bands at 7 k-points, spin-polarised): 54 to 73 s each on 16 vCPUs (Intel Xeon).", "PBEsol+U single point, 2 runs (34 atoms, 8 k-points, spin-polarised): 13 to 14 s each on 4 vCPUs (Intel Xeon).", "PBEsol+U search for the lowest filling of the orbitals (34 atoms, 8 k-points, spin-polarised, light settings): 85 s on 4 vCPUs (Intel Xeon).", "r²SCAN+U+rVV10 single point with independent-particle optics (34 atoms, 90 k-points, 45-point k-mesh for the optics, 186 bands, k·p interpolation between the k-points, spin-polarised): 1.9 min on 16 vCPUs (Intel Xeon).", "r²SCAN+U+rVV10 single point with independent-particle optics (34 atoms, 90 k-points, 1 k-point for the optics, 54 empty bands, spin-polarised): 54 s on 16 vCPUs (Intel Xeon).", "Together these used 86 vCPU-minutes."]}}